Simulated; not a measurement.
{"material": "amorphous SiO₂/largely crystalline HfO₂ with an oxide layer of 50% Mg and 50% Rb", "family": "dipole layers between amorphous silica and largely crystalline hafnia", "design": {"dopant": "Rb", "codopant": "Mg", "share": 50}, "added_cations_1e14_per_cm2": {"Mg": 3.63, "Rb": 3.63}, "method": "Learned potentials made this structure. NEP89 quenched the two films, and PET-MAD relaxed them, and then, with every mass set to 25 u, melted the middle of the stack at 5000 K, held it at 3200 K for 4.5 ps, cooled it to 1400 K in 9 ps and then to 100 K, and relaxed it. r²SCAN at 500 eV (PAW, Γ point, dipole correction) then relaxed it for up to 12 steps, towards 0.12 eV/Å. Atoms tagged 0 stayed where the potentials put them, and those tagged 2 moved as one body. The undoped stacks' and crystalline oxides' values were calculated beforehand in the DFT code, with the same PAW files. A threshold shift is the vacuum step of a blank, which is the same stack with a layer of HfO₂, less this stack's.", "check_against_measurements": "This method missed its check: for six elements, differences between mean shifts were 0.32 V off, where 0.25 was allowed and predicting no change gives 0.44. That supports a large change's direction, and not its size. The other quantities are unchecked. No measured shift was compared for Rb.", "limits": "There is no silicon channel, gate metal or fixed charge, and the layer was put at the interface by hand. The potentials have no explicit long-range electrostatics. PET-MAD's energies favour large dipoles more than r²SCAN's do, so it probably exaggerates differences between layers. The slab's free faces can set its gap. The melt's height is fixed by an assumed volume for each oxide, which the added thickness mostly repeats.", "note": "This is one small glass. Its step scatters from glass to glass by 0.6 to 1.2 V, depending on the layer, so only the mean of many is a prediction. A state's shares are as the DFT code divides it among the atoms, and another division would give other shares.", "zero_of_the_shifts": "The blank only adds HfO₂ to HfO₂, which should shift nothing, yet its vacuum step lies 0.26 ± 0.05 V from that of the stack with no layer, for an unknown cause. So the zero of these shifts is unsure by about that much, and those from the blank were mostly more negative than the measured ones.", "threshold_shift_of_all_cells_V": {"mean": -1.329, "standard_error": 0.092, "cells": 126, "mean_from_the_stack_with_no_layer": -1.071}, "r2SCAN": {"vacuum_step_hafnia_less_silica_eV": 1.249, "slab_gap_eV": 2.743, "highest_filled_state_shares": {"O": 0.93, "Si": 0.0, "Hf": 0.04, "Mg": 0.02, "Rb": 0.01}, "lowest_empty_state_shares": {"O": 0.7, "Si": 0.27, "Hf": 0.0, "Mg": 0.01, "Rb": 0.02}, "threshold_shift_V": -2.351, "largest_force_left_eV_per_angstrom": 0.088, "dopants": {"Mg": {"effective_coordination_number": 4.25, "oxygen_bond_angstrom": 2.027, "share_of_its_oxygens_on_Si": 0.36, "share_of_its_oxygens_on_Hf": 0.71}, "Rb": {"effective_coordination_number": 5.19, "oxygen_bond_angstrom": 2.915, "share_of_its_oxygens_on_Si": 0.47, "share_of_its_oxygens_on_Hf": 0.63}}, "Si_O_Si_bridges": 45, "oxygens_on_one_Si": 6, "O_O_bonds": 0}, "structure_from_the_learned_potentials": {"cell_angstrom": [10.5, 10.5, 29.0], "elements": "O Si O Si O O Si Si O Si O Si O O O O Si O O O O Si Si O O O Si O O O O O Si O O O O Si O O O O Si O O Si Si Si O O O Si O O Si O O O O O O Si Si O O O O O Si Si Si Si O O O O O Hf O Hf O Hf O O O O Hf O O O Hf O O O Hf Hf O O O O O Hf O O O Hf O O O O O Hf Hf Hf Hf Hf Hf O O Hf O O O O Hf Hf O Hf O O Hf O Hf O O O O Hf Hf Hf O O O O O Mg Rb O O Mg O O Mg Rb Mg Rb O Rb", "tags": "11000111100000111010100001100110101010001001010000001100100111111111110012121112111122121221121111122122122212211212212221221212222211112212121111111111111111", "positions_angstrom": [[2.506, 0.004, 13.094], [6.968, 1.738, 12.711], [5.775, 4.204, 5.657], [0.482, 7.724, 6.3], [7.397, 4.171, 7.667], [2.794, 3.771, 10.077], [5.82, 0.976, 10.127], [1.669, 10.016, 14.507], [7.044, 3.317, 12.321], [7.151, 4.893, 6.22], [1.87, 5.605, 8.536], [2.647, 4.184, 8.546], [4.549, 8.046, 6.558], [10.038, 4.964, 7.532], [6.697, 2.263, 9.667], [7.027, 5.18, 10.494], [6.34, 6.527, 9.939], [0.224, 9.252, 5.756], [7.508, 7.692, 9.896], [6.677, 8.81, 7.671], [5.721, 1.108, 11.744], [1.114, 0.074, 6.208], [10.056, 5.0, 5.9], [2.691, 8.866, 8.461], [0.391, 0.531, 7.577], [1.168, 4.733, 11.99], [2.637, 3.997, 11.663], [0.072, 7.45, 7.876], [1.223, 1.496, 5.427], [10.242, 5.828, 10.08], [0.445, 1.352, 12.2], [8.544, 4.627, 5.396], [3.294, 9.944, 9.693], [0.797, 4.043, 5.42], [2.743, 2.491, 12.23], [3.434, 2.932, 5.711], [6.737, 10.084, 10.017], [5.918, 7.465, 7.189], [4.088, 4.281, 7.81], [10.306, 6.548, 5.418], [4.11, 7.179, 13.588], [8.363, 1.619, 7.762], [0.286, 5.98, 8.556], [9.705, 3.299, 10.91], [2.669, 10.062, 6.262], [7.354, 4.836, 12.076], [9.507, 0.617, 8.384], [7.537, 9.067, 9.017], [5.611, 6.534, 8.481], [2.092, 7.518, 6.248], [8.942, 9.605, 8.489], [4.738, 3.371, 6.614], [8.358, 1.175, 12.035], [9.843, 1.008, 9.881], [7.131, 2.637, 8.151], [1.788, 3.089, 7.674], [8.938, 5.289, 12.317], [5.706, 2.26, 7.384], [6.842, 6.506, 6.252], [6.322, 5.652, 13.051], [4.454, 0.61, 9.318], [9.67, 1.709, 11.297], [4.835, 6.202, 12.582], [5.304, 6.942, 11.142], [3.819, 4.957, 12.205], [3.918, 9.026, 10.797], [2.871, 9.289, 15.365], [2.148, 0.378, 10.452], [2.018, 1.039, 11.964], [10.155, 4.775, 11.336], [1.808, 2.898, 6.036], [3.081, 8.616, 6.896], [3.953, 8.246, 18.4], [2.008, 8.933, 23.6], [8.873, 2.615, 19.391], [5.508, 8.931, 23.596], [7.14, 8.4, 18.38], [9.134, 3.988, 17.914], [3.265, 5.52, 17.734], [3.759, 2.534, 23.162], [3.37, 2.667, 17.495], [2.037, 9.274, 18.491], [6.198, 9.09, 13.343], [6.833, 1.545, 14.235], [3.761, 4.003, 21.771], [7.26, 4.002, 21.78], [7.455, 6.579, 19.349], [2.017, 6.49, 23.544], [0.432, 2.736, 17.77], [0.258, 4.006, 21.784], [7.258, 2.529, 23.167], [8.914, 10.239, 16.372], [5.456, 0.099, 19.92], [9.008, 6.489, 23.551], [3.664, 6.542, 19.399], [0.26, 1.525, 19.497], [1.442, 0.893, 15.375], [8.606, 2.686, 16.511], [1.941, 7.782, 19.811], [2.012, 3.682, 23.592], [7.262, 1.277, 21.58], [4.854, 8.951, 14.736], [3.766, 6.531, 21.586], [0.25, 1.28, 21.586], [1.993, 5.259, 19.948], [5.511, 5.12, 22.068], [0.256, 9.252, 21.786], [7.261, 6.53, 21.589], [0.351, 8.16, 17.835], [3.757, 9.251, 21.779], [9.006, 3.681, 23.6], [0.251, 6.651, 19.403], [3.832, 1.578, 19.408], [3.76, 7.782, 23.173], [2.024, 3.987, 18.252], [0.258, 7.785, 23.18], [9.008, 5.122, 22.076], [0.318, 5.27, 17.824], [5.509, 1.238, 23.532], [7.258, 7.782, 23.176], [3.757, 1.276, 21.58], [9.011, 0.109, 19.866], [7.26, 9.249, 21.782], [5.51, 6.487, 23.546], [9.087, 9.386, 18.201], [0.257, 2.534, 23.17], [9.133, 7.799, 19.636], [5.509, 10.365, 22.063], [0.26, 6.532, 21.594], [9.006, 8.933, 23.604], [2.007, 10.369, 22.069], [5.506, 3.679, 23.593], [5.493, 9.497, 17.717], [5.157, 0.115, 15.925], [5.511, 2.687, 19.367], [9.088, 5.291, 19.936], [2.006, 1.242, 23.537], [9.006, 10.369, 22.07], [7.084, 1.525, 19.527], [2.011, 5.122, 22.07], [1.959, 0.08, 20.006], [9.004, 1.238, 23.543], [7.733, 5.436, 17.736], [5.545, 5.87, 19.809], [5.652, 8.074, 16.22], [10.276, 1.276, 16.414], [5.527, 4.481, 16.508], [3.574, 0.137, 17.983], [2.053, 2.616, 19.781], [7.419, 1.075, 15.995], [0.548, 8.988, 14.094], [0.409, 0.155, 18.046], [5.631, 9.029, 11.59], [1.68, 6.751, 15.602], [3.329, 1.043, 16.272], [8.482, 8.15, 14.609], [6.948, 0.528, 17.848], [1.5, 7.96, 11.75]]}, "structure_after_r2SCAN": {"cell_angstrom": [10.5, 10.5, 29.0], "elements": "O Si O Si O O Si Si O Si O Si O O O O Si O O O O Si Si O O O Si O O O O O Si O O O O Si O O O O Si O O Si Si Si O O O Si O O Si O O O O O O Si Si O O O O O Si Si Si Si O O O O O Hf O Hf O Hf O O O O Hf O O O Hf O O O Hf Hf O O O O O Hf O O O Hf O O O O O Hf Hf Hf Hf Hf Hf O O Hf O O O O Hf Hf O Hf O O Hf O Hf O O O O Hf Hf Hf O O O O O Mg Rb O O Mg O O Mg Rb Mg Rb O Rb", "tags": "11000111100000111010100001100110101010001001010000001100100111111111110012121112111122121221121111122122122212211212212221221212222211112212121111111111111111", "positions_angstrom": [[2.448, -0.137, 13.035], [6.977, 1.649, 12.762], [5.775, 4.204, 5.657], [0.482, 7.724, 6.3], [7.397, 4.171, 7.667], [2.797, 3.724, 10.056], [5.819, 0.972, 10.133], [1.671, 9.725, 14.429], [7.057, 3.239, 12.365], [7.151, 4.893, 6.22], [1.87, 5.605, 8.536], [2.647, 4.184, 8.546], [4.549, 8.046, 6.558], [10.038, 4.964, 7.532], [6.687, 2.269, 9.663], [7.052, 5.14, 10.48], [6.337, 6.492, 9.947], [0.224, 9.252, 5.756], [7.481, 7.69, 9.9], [6.677, 8.81, 7.671], [5.736, 1.043, 11.751], [1.114, 0.074, 6.208], [10.056, 5.0, 5.9], [2.691, 8.866, 8.461], [0.391, 0.531, 7.577], [1.17, 4.623, 11.96], [2.643, 3.893, 11.654], [0.072, 7.45, 7.876], [1.223, 1.496, 5.427], [10.241, 5.782, 10.07], [0.436, 1.327, 12.186], [8.544, 4.627, 5.396], [3.325, 9.94, 9.688], [0.797, 4.043, 5.42], [2.758, 2.384, 12.2], [3.434, 2.932, 5.711], [6.756, 10.105, 9.988], [5.918, 7.465, 7.189], [4.088, 4.281, 7.81], [10.306, 6.548, 5.418], [4.071, 7.07, 13.514], [8.363, 1.619, 7.762], [0.286, 5.98, 8.556], [9.669, 3.256, 10.874], [2.669, 10.062, 6.262], [7.362, 4.756, 12.068], [9.507, 0.617, 8.384], [7.537, 9.067, 9.017], [5.611, 6.534, 8.481], [2.092, 7.518, 6.248], [8.942, 9.605, 8.489], [4.738, 3.371, 6.614], [8.355, 1.118, 12.027], [9.849, 0.988, 9.875], [7.131, 2.637, 8.151], [1.788, 3.089, 7.674], [8.944, 5.222, 12.31], [5.706, 2.26, 7.384], [6.842, 6.506, 6.252], [6.33, 5.584, 13.016], [4.454, 0.636, 9.303], [9.657, 1.674, 11.298], [4.838, 6.096, 12.554], [5.25, 6.837, 11.105], [3.838, 4.827, 12.197], [4.044, 9.024, 10.73], [2.967, 9.104, 15.227], [2.146, 0.312, 10.438], [1.994, 0.946, 11.96], [10.154, 4.716, 11.324], [1.808, 2.898, 6.036], [3.081, 8.616, 6.896], [3.904, 7.589, 18.419], [1.962, 8.252, 23.634], [8.826, 1.964, 19.47], [5.462, 8.25, 23.63], [7.008, 7.694, 18.434], [9.09, 3.373, 18.009], [3.228, 4.871, 17.763], [3.713, 1.852, 23.196], [3.306, 2.025, 17.564], [1.979, 8.622, 18.566], [6.306, 8.855, 13.355], [6.811, 1.338, 14.264], [3.715, 3.322, 21.805], [7.214, 3.32, 21.814], [7.39, 5.913, 19.396], [1.971, 5.809, 23.579], [0.366, 2.11, 17.841], [0.212, 3.324, 21.818], [7.212, 1.848, 23.201], [8.876, 9.605, 16.324], [5.404, -0.586, 19.914], [8.962, 5.808, 23.586], [3.622, 5.888, 19.439], [0.217, 0.877, 19.554], [1.33, 0.502, 15.372], [8.506, 2.052, 16.628], [1.899, 7.136, 19.867], [1.966, 3.0, 23.626], [7.216, 0.595, 21.615], [4.948, 8.692, 14.757], [3.721, 5.85, 21.62], [0.205, 0.598, 21.62], [1.952, 4.614, 19.976], [5.465, 4.439, 22.102], [0.21, 8.57, 21.82], [7.215, 5.848, 21.624], [0.346, 7.524, 17.846], [3.711, 8.57, 21.814], [8.96, 2.999, 23.634], [0.201, 6.025, 19.431], [3.776, 0.92, 19.453], [3.714, 7.101, 23.207], [1.962, 3.356, 18.306], [0.212, 7.103, 23.214], [8.962, 4.44, 22.11], [0.27, 4.644, 17.852], [5.464, 0.556, 23.566], [7.213, 7.1, 23.21], [3.711, 0.595, 21.614], [8.971, -0.556, 19.918], [7.215, 8.567, 21.816], [5.464, 5.806, 23.58], [8.975, 8.785, 18.213], [0.211, 1.852, 23.204], [9.072, 7.167, 19.592], [5.463, 9.684, 22.097], [0.214, 5.851, 21.628], [8.96, 8.251, 23.638], [1.961, 9.687, 22.103], [5.46, 2.998, 23.627], [5.463, 8.883, 17.827], [5.28, -0.26, 16.049], [5.494, 1.975, 19.344], [9.051, 4.641, 19.952], [1.961, 0.56, 23.571], [8.961, 9.687, 22.104], [7.085, 0.844, 19.588], [1.966, 4.44, 22.104], [1.916, -0.556, 20.037], [8.959, 0.557, 23.577], [7.673, 4.79, 17.776], [5.488, 5.186, 19.836], [5.572, 7.622, 16.176], [10.182, 0.675, 16.486], [5.509, 3.594, 16.716], [3.514, -0.52, 18.0], [2.011, 1.972, 19.829], [7.336, 0.495, 16.024], [0.651, 8.619, 13.966], [0.32, -0.482, 18.084], [5.698, 9.042, 11.635], [1.897, 6.336, 15.703], [3.27, 0.468, 16.344], [8.606, 7.678, 14.496], [7.099, -0.253, 17.951], [1.767, 7.715, 11.737]]}, "run_times": ["melt and quench of 2 cells with the learned potential PET-MAD, 64 runs (158 atoms): 4,064 to 5,571 s each on 4 vCPUs (AMD EPYC).", "r²SCAN relaxation, 126 runs (158 atoms): 115 to 1,168 s each on 16 vCPUs (AMD EPYC, Intel Xeon).", "HSE06 single point, 4 runs (158 atoms): 514 to 966 s each on 16 vCPUs (AMD EPYC, Intel Xeon)."]}